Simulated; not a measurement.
{"formula": "MgPt2Au", "space_group": "P4/mmm", "property": "Mössbauer parameters", "of": {"nucleus": "197Au"}, "method": {"name": "r²SCAN", "program": "dft", "known_error": "Those of linear gold(I) were 11 to 38% too small, and those of square-planar gold(III) up to 1.9 mm/s off, most of all where the measured one is near zero."}, "notes": ["Spin–orbit coupling is left out, which can move the gradients at and beside Pt and Au. In our tests it moved some heavy elements' by next to nothing, and Bi's in Bi₂Se₃ by over half."], "values": {"sites": {"Au": {"isomer_shift_mm_per_s": null, "quadrupole_splitting_mm_per_s": -1.32, "Vzz_1e21_V_per_m2": -12.5, "asymmetry": 0, "Vzz_axis": "along c"}}}, "structure": {"cell": {"a": 3.985, "c": 3.979}, "sites": [["Mg", "1a", 0, 0, 0], ["Pt", "2e", 0, 0.5, 0.5], ["Au", "1c", 0.5, 0.5, 0]], "relaxed_in": "r²SCAN", "starting_structure": "a calculated one from the Alexandria database"}, "ground_state": {"method": "r²SCAN", "program": "dft", "energy_above_hull_meV_per_atom": 24, "magnetic_order": "none"}, "notes_on_the_results": {"notes": ["The parameters are for atoms at rest. Velocities are for the γ ray of 77.3 keV. The splitting has the sign of eQVzz, for the ground level's tabulated quadrupole moment Q of +547 mb (Stone, IAEA, INDC(NDS)-0833, 2021).", "At Au the isomer shift comes out as +1.50 mm/s.", "By Löwdin's projections in the DFT code, Au's d orbitals hold 9.71 electrons, and dxy + dx²−y² − (dxz + dyz)/2 − dz² is +0.05, with z along the axis of Vzz. These counts move charge from anions to cations, so they compare only between sites with like neighbours, and to about 0.03 electron. A positive imbalance makes Vzz more positive, but uneven p orbitals, which aren't counted, often outweigh it.", "The isomer shift is against a source in Pt, from the density at the nucleus by a straight line that is fitted to the measured shifts of 12 sites. It misses those by nearly a fifth of their range, so the shift isn't given as a value."]}, "run_times": {"this_property": ["r²SCAN single point with electric field gradients (4 atoms, 15,876 k-points): 76 s on 4 vCPUs (Intel Xeon).", "r²SCAN single point with electric field gradients on a coarser k-mesh as a check (4 atoms, 6,300 k-points): 30 s on 4 vCPUs (Intel Xeon).", "r²SCAN single point (4 atoms, 3,168 k-points): 19 s on 4 vCPUs (AMD EPYC).", "Together these used 8.3 vCPU-minutes."]}}